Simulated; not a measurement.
{"formula": "Sc4SnC2Sb", "space_group": "P-6m2", "property": "relaxed structure and formation energy", "method": {"name": "r²SCAN", "program": "dft", "known_error": "On alloys and other crystals with few anions or none in our tests, it missed measured formation enthalpies by 0.05 eV per atom and volumes by 1.5% on average. Its competing phases and elements may have used any of our builds. Put on one zero, their energies agreed within 0.13 meV per atom in nine of ten, but about one magnetic run in fifty ended in another state."}, "notes": ["A learned potential took the relaxation's first steps, and DFT finished it. No distortion of lower symmetry was looked for, except any that an order of spins or orbitals brings, so the crystal may be unstable against one.", "The values with spin–orbit coupling rest on a further run, with no atom moved. All the others leave it out.", "The hull is built from a list of measured and predicted phases of these elements, in the same method. Most of those were relaxed by a learned potential and then loosely by DFT, which in a few left the potential's cell as it was.", "In our tests the cohesive energies of 22 transition metals missed by 0.4 eV per atom on average, and a compound carries its elements' errors in proportion.", "The states at the Fermi level are averaged over about 0.1 eV.", "A label such as Sc1 counts that element's sites, in the structure's order.", "Our list of phases has no other structure of this formula, so none was compared.", "r²SCAN puts grey tin, the reference for Sn, about 0.1 eV per atom too far below white tin, the metal (against the real difference in Mehl et al., arXiv:2010.07168). So a metal's formation energy can be about 0.1 eV too high for each Sn atom, as our fit to measured intermetallics also finds, with a wide scatter. That changes its energy above the hull only where elemental Sn is a competing phase."], "values": {"formation_energy_eV_per_atom": -0.829, "energy_above_hull_meV_per_atom": 12, "cohesive_energy_eV_per_atom": 5.47, "band_gap_eV": 0.0, "states_at_fermi_level_per_eV_per_atom": 0.4, "unenhanced_sommerfeld_coefficient_mJ_per_K2_per_mol_of_atoms": 0.94, "density_g_per_cm3": 5.09, "volume_Å3_per_atom": 18.12, "magnetic_order": "none", "formation_energy_with_spin_orbit_eV_per_atom": -0.829, "band_gap_with_spin_orbit_eV": 0.0, "states_at_fermi_level_with_spin_orbit_per_eV_per_atom": 0.4, "dimensions_of_bonding": 3, "is_polar": false, "nearest_neighbours_Å": {"Sc–C": 2.29, "Sc–Sb": 3.08, "Sc–Sn": 3.15}, "neighbours": {"Sc1": "3 C at 2.29 Å, 3 Sb at 3.08 Å and 9 Sc (3 at 3.10 and 6 at 3.40 Å)", "Sc2": "3 C at 2.31 Å, 9 Sc (3 at 3.10 and 6 at 3.40 Å) and 3 Sn at 3.15 Å", "Sn": "6 Sc at 3.15 Å and 6 Sn at 3.40 Å [anticuboctahedron]", "C": "6 Sc (3 at 2.29 and 3 at 2.31 Å) [CSc₆ octahedron, angles 85 to 96°]", "Sb": "6 Sc at 3.08 Å and 6 Sb at 3.40 Å [anticuboctahedron]"}, "lowest_mixture_of_other_formulas": [{"formula": "Sc3SnC", "space_group": "Pm-3m", "share_of_atoms": 0.625, "formation_energy_eV_per_atom": -0.898, "structure_is_from": "the Materials Project"}, {"formula": "ScSb", "space_group": "Fm-3m", "share_of_atoms": 0.25, "formation_energy_eV_per_atom": -1.121, "structure_is_from": "the Materials Project"}, {"formula": "C", "share_of_atoms": 0.125}], "energy_above_that_mixture_meV_per_atom": 12}, "structure": {"cell": {"a": 3.399, "c": 14.494}, "sites": [["Sc", "2g", 0, 0, 0.3362], ["Sc", "2h", "1/3", "2/3", 0.1703], ["Sn", "1a", 0, 0, 0], ["C", "2i", "2/3", "1/3", 0.2544], ["Sb", "1d", "1/3", "2/3", 0.5]], "relaxed_in": "r²SCAN", "before_relaxation": {"source": "a calculated one from the Open Quantum Materials Database", "space_group": "P-6m2", "cell": {"a": 3.391, "c": 14.648}, "sites": [["Sc", "2g", 0, 0, 0.335], ["Sc", "2h", "1/3", "2/3", 0.1707], ["Sn", "1a", 0, 0, 0], ["C", "2i", "2/3", "1/3", 0.2538], ["Sb", "1d", "1/3", "2/3", 0.5]]}}, "notes_on_the_results": {"notes": ["Through its 3 C, each Sc shares edges with 3 Sc, and corners with 9 Sc (Sc–C–Sc 95 to 179°). That count leaves out Sn and Sb.", "The formation energy is relative to hcp Sc (ferromagnetic in r²SCAN, unlike the real metal; the moments lower that metal by about 40 meV per Sc atom), grey Sn, graphite and rhombohedral Sb.", "No lower state came from starting with parallel spins."]}, "run_times": {"relaxation_and_ground_state": ["The learned potential PET-MAD, first guess at the structure, which DFT may not use (8 atoms): 15 s on 4 vCPUs (AMD EPYC).", "r²SCAN single point, 5 runs (8 atoms): from 8 s (363 k-points, light settings) to 19 s (900 k-points) on 4 vCPUs (AMD EPYC), summing to 66 s.", "r²SCAN relaxation (8 atoms, 363 k-points, 6 steps): 20 s on 4 vCPUs (AMD EPYC).", "r²SCAN single point with band energies (8 atoms, 432 k-points, bands at 144 k-points): 26 s on 4 vCPUs (AMD EPYC).", "r²SCAN single point with density of states (8 atoms, 162 k-points, 1,296-point k-mesh for the density of states): 17 s on 4 vCPUs (AMD EPYC).", "r²SCAN+SOC single point with density of states (8 atoms, 162 k-points, 1,296-point k-mesh for the density of states): 19 s on 16 vCPUs (AMD EPYC).", "Together these used 15 vCPU-minutes."]}}